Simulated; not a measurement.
{"formula": "Tl2AgCuF8", "space_group": "P-1", "property": "relaxed structure and formation energy", "method": {"name": "r²SCAN+U (U = 3 eV on Cu)", "program": "our DFT code", "known_error": "On oxides, oxysalts and halides of mono- and divalent Cu in our tests, each left out of the fit of its elements' energies, it missed measured formation enthalpies by 0.02 eV per atom on average. Its competing phases and elements may have used any of our builds. Put on one zero, their energies agreed within 0.13 meV per atom in nine of ten, but about one magnetic run in fifty ended in another state."}, "notes": ["The values with spin–orbit coupling rest on a further run, with no atom moved and the spins started along c. All the others leave it out. In our tests on six compounds, our DFT code and VASP differed by 0.01 eV per atom on average in the coupling's effect on the formation energy.", "The hull is built from a list of measured and predicted phases of these elements, in the same method. Most of those were relaxed by a learned potential and then loosely by DFT, which in a few left the potential's cell as it was.", "The energies of the metals with a U, and of O₂, F₂ and Cl₂, each have a shift that is fitted to measured formation enthalpies.", "The states at the Fermi level are averaged over about 0.1 eV.", "A label such as F1 counts that element's sites, in the structure's order.", "The formation energy is relative to hcp Tl, fcc Ag, Cu's fitted energy and F₂'s fitted energy.", "Our list of phases has no other structure of this formula, so none was compared.", "r²SCAN+U can choose the wrong magnetic order, or give one to a crystal that really has none."], "caution": "Some of these results are doubtful; see the notes after them.", "structure": {"cell": {"a": 4.193, "b": 5.408, "c": 7.588, "alpha": 87.74, "beta": 88.11, "gamma": 86.68}, "sites": [["Tl", "2i", 0.4327, 0.4967, 0.2516], ["Ag", "1a", 0, 0, 0], ["Cu", "1b", 0, 0, 0.5], ["F", "2i", 0.0834, 0.344, 0.7419], ["F", "2i", 0.1409, 0.1485, 0.2873], ["F", "2i", 0.3582, 0.7496, 0.5006], ["F", "2i", 0.4389, 0.7344, 0.988]], "relaxed_in": "r²SCAN+U (U = 3 eV on Cu)", "before_relaxation": {"source": "a calculated one from the Alexandria database", "space_group": "P-1", "cell": {"a": 4.251, "b": 5.606, "c": 7.636, "alpha": 87.23, "beta": 88.18, "gamma": 86.66}, "sites": [["Tl", "2i", 0.4295, 0.4913, 0.2524], ["Ag", "1a", 0, 0, 0], ["Cu", "1b", 0, 0, 0.5], ["F", "2i", 0.0871, 0.3531, 0.7547], ["F", "2i", 0.1499, 0.148, 0.2859], ["F", "2i", 0.3487, 0.7382, 0.497], ["F", "2i", 0.4225, 0.7301, 0.9877]]}}, "values": {"formation_energy_eV_per_atom": -1.788, "energy_above_hull_meV_per_atom": 74, "band_gap_eV": 0.0, "states_at_fermi_level_per_eV_per_atom": 0.11, "unenhanced_sommerfeld_coefficient_mJ_per_K2_per_mol_of_atoms": 0.25, "density_g_per_cm3": 7.09, "volume_Å3_per_atom": 14.3, "magnetic_order": "antiferromagnetic", "kind_of_order_is_decided_in_this_method": false, "net_moment_μB_per_formula_unit": 0.0, "formation_energy_with_spin_orbit_eV_per_atom": -1.762, "band_gap_with_spin_orbit_eV": 0.0, "states_at_fermi_level_with_spin_orbit_per_eV_per_atom": 0.11, "dimensions_of_bonding": 3, "is_polar": false, "nearest_neighbours_Å": {"Cu–F": 1.87, "Tl–F": 2.25, "Ag–F": 2.27}, "neighbours": {"Tl": "7 F at 2.25 to 2.42 Å", "Ag": "8 F at 2.27 to 2.83 Å", "Cu": "6 F (2 at 1.87, 2 at 1.96 and 2 at 2.71 Å) [CuF₄ square; 2 more F at 3.08 Å]", "F1": "2 Tl at 2.25 and 2.28 Å (135° apart), 1 Ag at 2.68 Å and 1 Cu at 2.71 Å", "F2": "1 Cu at 1.87 Å, 1 Tl at 2.31 Å and 1 Ag at 2.45 Å", "F3": "1 Cu at 1.96 Å and 2 Tl at 2.38 and 2.42 Å", "F4": "2 Ag at 2.27 and 2.83 Å and 2 Tl at 2.28 and 2.33 Å"}, "shortest_distances_of_other_pairs_Å": {"Tl–Ag": 3.69, "Tl–Cu": 3.72, "Ag–Cu": 3.79, "Tl–Tl": 3.83}, "lowest_mixture_of_other_formulas": [{"formula": "TlAg2F5", "space_group": "Pnma", "share_of_atoms": 0.333, "formation_energy_eV_per_atom": -1.63, "structure_is_from": "Alexandria"}, {"formula": "Tl2F5", "space_group": "P6_3mc", "share_of_atoms": 0.292, "formation_energy_eV_per_atom": -2.04, "structure_is_by_analogy": true}, {"formula": "CuF2", "space_group": "P2_1/c", "share_of_atoms": 0.25, "formation_energy_eV_per_atom": -1.878, "structure_is_from": "the Materials Project"}, {"formula": "TlF2", "space_group": "C2/c", "share_of_atoms": 0.125, "formation_energy_eV_per_atom": -2.032, "structure_is_from": "OQMD"}], "energy_above_that_mixture_meV_per_atom": 74}, "notes_on_the_results": {"notes": ["DFT reaches this structure both by itself and after a learned potential has taken the relaxation's first steps. No distortion of lower symmetry was looked for, except any that an order of spins or orbitals brings, so the crystal may be unstable against one.", "Through its 7 F, Tl shares edges with 2 Tl, 3 Ag and 1 Cu, and corners with 2 Tl, 1 Ag and 3 Cu. Through its 8 F, Ag shares edges with 6 Tl, 2 Ag and 2 Cu, and corners with 2 Tl. Through its 6 F, Cu shares edges with 2 Tl and 2 Ag, and corners with 6 Tl.", "The magnetic order is undecided, since the lowest states are too close to rank with confidence.", "Occupations of the d shells' natural orbitals, out of 1 for each spin, with U = 3 eV on Cu: Cu, majority 1.00 × 2, 0.99 × 2, 0.98 and minority 1.00 × 2, 0.99, 0.98, 0.25.", "The electrons with a U may settle in several states, and this is the lowest that a search found in this cell.", "The crystal comes out as a metal with its U, which suits insulators: a U favours moments, and an order of charges or orbitals that would open a gap can be missed."]}, "run_times": {"relaxation_and_ground_state": ["The learned potential PET-MAD, first guess at the structure, which DFT may not use (12 atoms): 19 s on 4 vCPUs (AMD EPYC).", "Our DFT code, r²SCAN+U single point, 5 runs (12 atoms): from 18 s (144 k-points, light settings) to 27 s (48 k-points, spin-polarised) on 4 vCPUs (Intel Xeon), summing to 1.9 min.", "Our DFT code, r²SCAN+U single point, 21 runs (spin-polarised): from 11 s (24 atoms, 18 k-points, light settings) to 1.8 min (24 atoms, 280 k-points) on 16 vCPUs (Intel Xeon), summing to 12 min.", "Our DFT code, r²SCAN+U search for the lowest filling of the orbitals, 3 runs (spin-polarised, light settings): from 25 s (12 atoms, 18 k-points) to 46 s (24 atoms, 12 k-points) on 4 vCPUs (Intel Xeon), summing to 1.8 min.", "Our DFT code, r²SCAN+U relaxation, 2 runs (12 atoms, spin-polarised): 28 s (84 k-points, 5 steps) and 1.9 min (224 k-points, 9 steps) on 16 vCPUs (Intel Xeon).", "Our DFT code, r²SCAN+U single point with band energies (24 atoms, 280 k-points, bands at 370 k-points, spin-polarised): 3.4 min on 16 vCPUs (Intel Xeon).", "Our DFT code, r²SCAN+U single point with density of states (24 atoms, 60 k-points, 480-point k-mesh for the density of states, spin-polarised): 64 s on 16 vCPUs (Intel Xeon).", "Our DFT code, r²SCAN+U+SOC single point with density of states (24 atoms, 60 k-points, 480-point k-mesh for the density of states): 7.4 min on 16 vCPUs (Intel Xeon).", "Together these used 7.2 vCPU-hours."]}}